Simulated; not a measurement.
{"material": "amorphous SiO₂/largely crystalline HfO₂ with an oxide layer of 75% B and 25% La", "family": "dipole layers between amorphous silica and largely crystalline hafnia", "design": {"dopant": "B", "codopant": "La", "share": 25}, "added_cations_1e14_per_cm2": {"B": 5.44, "La": 1.81}, "method": "Learned potentials made this structure. NEP89 quenched the two films, and PET-MAD relaxed them, and then, with every mass set to 25 u, melted the middle of the stack at 5000 K, held it at 3200 K for 4.5 ps, cooled it to 1400 K in 9 ps and then to 100 K, and relaxed it. r²SCAN at 500 eV (PAW, Γ point, dipole correction) then relaxed it for up to 12 steps, towards 0.12 eV/Å. Atoms tagged 0 stayed where the potentials put them, and those tagged 2 moved as one body. The undoped stacks' and crystalline oxides' values were calculated beforehand in the DFT code, with the same PAW files. A threshold shift is the vacuum step of a blank, which is the same stack with a layer of HfO₂, less this stack's.", "check_against_measurements": "This method missed its check: for six elements, differences between mean shifts were 0.32 V off, where 0.25 was allowed and predicting no change gives 0.44. That supports a large change's direction, and not its size. The other quantities are unchecked.", "limits": "There is no silicon channel, gate metal or fixed charge, and the layer was put at the interface by hand. The potentials have no explicit long-range electrostatics. PET-MAD's energies favour large dipoles more than r²SCAN's do, so it probably exaggerates differences between layers. The slab's free faces can set its gap. The melt's height is fixed by an assumed volume for each oxide, which the added thickness mostly repeats.", "note": "This is one small glass. Its step scatters from glass to glass by 0.6 to 1.2 V, depending on the layer, so only the mean of many is a prediction. A state's shares are as the DFT code divides it among the atoms, and another division would give other shares.", "zero_of_the_shifts": "The blank only adds HfO₂ to HfO₂, which should shift nothing, yet its vacuum step lies 0.26 ± 0.05 V from that of the stack with no layer, for an unknown cause. So the zero of these shifts is unsure by about that much, and those from the blank were mostly more negative than the measured ones.", "threshold_shift_of_all_cells_V": {"mean": -0.348, "standard_error": 0.078, "cells": 126, "mean_from_the_stack_with_no_layer": -0.085}, "r2SCAN": {"vacuum_step_hafnia_less_silica_eV": -1.117, "slab_gap_eV": 4.43, "highest_filled_state_shares": {"Si": 0.0, "O": 0.95, "Hf": 0.05, "La": 0.0, "B": 0.0}, "lowest_empty_state_shares": {"Si": 0.0, "O": 0.39, "Hf": 0.6, "La": 0.01, "B": 0.0}, "threshold_shift_V": -0.965, "largest_force_left_eV_per_angstrom": 0.086, "dopants": {"B": {"effective_coordination_number": 2.97, "oxygen_bond_angstrom": 1.372, "share_of_its_oxygens_on_Si": 0.44, "share_of_its_oxygens_on_Hf": 0.5}, "La": {"effective_coordination_number": 5.04, "oxygen_bond_angstrom": 2.426, "share_of_its_oxygens_on_Si": 0.25, "share_of_its_oxygens_on_Hf": 0.75}}, "Si_O_Si_bridges": 42, "oxygens_on_one_Si": 12, "O_O_bonds": 0}, "structure_from_the_learned_potentials": {"cell_angstrom": [10.5, 10.5, 29.0], "elements": "Si Si Si O O Si O Si O O O O O Si O Si O Si O O O Si O O Si O O O O O Si Si Si O Si Si O Si O O O O Si O Si O O O O O Si Si O O O Si Si O O O Si O O Si O O O O O O O O Hf O O O Hf O O O O O O O O O O O Hf Hf O O O O Hf O Hf Hf Hf Hf Hf O O O O Hf O Hf O Hf Hf O O O O Hf O O Hf O Hf Hf Hf O O Hf Hf O Hf Hf O O O O Hf O O O O O O O O O La O O O O O B B O O B O La O O B O B O B", "tags": "10000010011110101010001000001111110011000001101000111111111011110110100012221221221222211111122111212121121212221121112221122111221221211122122111111111111111111111", "positions_angstrom": [[6.013, 3.641, 12.062], [4.351, 6.326, 8.887], [2.448, 8.462, 8.039], [2.838, 4.144, 6.198], [7.627, 9.33, 5.341], [5.653, 1.527, 7.788], [5.109, 0.812, 9.104], [7.677, 0.293, 6.035], [6.146, 0.677, 6.468], [3.156, 5.878, 12.749], [8.006, 7.066, 12.629], [3.921, 6.373, 10.414], [6.4, 4.798, 13.127], [7.079, 5.138, 6.141], [6.13, 9.406, 13.141], [1.261, 4.443, 6.448], [9.927, 4.161, 10.427], [0.442, 7.311, 6.389], [4.662, 9.472, 10.862], [1.574, 8.473, 6.655], [0.241, 3.421, 5.647], [9.214, 2.897, 5.963], [8.968, 4.751, 12.921], [8.537, 1.519, 5.304], [8.112, 7.9, 5.971], [5.745, 7.101, 8.729], [7.882, 7.853, 7.592], [10.353, 6.924, 7.84], [10.127, 7.206, 10.712], [0.098, 8.05, 20.081], [0.04, 7.782, 9.237], [9.481, 10.151, 10.301], [8.608, 7.581, 11.242], [2.051, 4.551, 10.597], [7.291, 6.694, 8.581], [4.309, 4.074, 6.877], [4.044, 0.435, 13.049], [7.726, 5.688, 13.486], [3.362, 9.729, 8.386], [4.557, 2.524, 7.189], [8.149, 4.062, 5.579], [8.451, 0.153, 7.453], [8.473, 1.536, 8.321], [9.731, 9.17, 9.053], [3.968, 10.403, 9.747], [7.405, 5.312, 7.732], [1.569, 8.23, 9.371], [3.285, 7.091, 7.953], [7.002, 2.208, 8.391], [9.685, 7.836, 5.536], [4.671, 9.499, 12.506], [8.952, 3.698, 11.664], [7.807, 6.776, 10.081], [4.612, 4.057, 11.344], [8.532, 9.243, 11.297], [3.636, 2.672, 15.444], [1.405, 1.272, 10.92], [8.862, 1.061, 9.815], [1.268, 1.928, 12.415], [4.376, 4.826, 8.311], [3.386, 5.151, 11.321], [7.396, 3.511, 11.175], [1.045, 2.301, 9.716], [0.871, 3.912, 9.648], [0.984, 4.418, 8.068], [2.88, 0.775, 10.557], [0.387, 0.011, 10.998], [9.368, 2.627, 7.561], [0.293, 7.575, 15.39], [7.318, 6.586, 5.406], [1.026, 5.926, 5.81], [5.529, 4.662, 5.951], [4.077, 9.887, 19.422], [3.912, 6.345, 21.873], [6.4, 1.099, 23.632], [3.913, 9.844, 21.875], [6.266, 2.647, 19.589], [6.442, 6.345, 21.676], [1.195, 6.341, 21.697], [8.21, 3.385, 19.293], [6.399, 4.596, 23.63], [3.6, 1.091, 23.693], [2.486, 8.694, 18.851], [8.84, 8.093, 23.696], [1.154, 4.592, 23.653], [6.4, 8.102, 23.626], [9.169, 2.838, 21.881], [3.008, 3.24, 18.88], [0.856, 9.866, 19.535], [1.234, 6.331, 19.561], [7.378, 2.524, 16.023], [5.455, 4.638, 19.85], [7.53, 8.168, 18.524], [6.442, 9.852, 21.672], [2.451, 6.342, 23.276], [8.21, 5.795, 19.122], [1.778, 8.236, 16.809], [8.721, 2.233, 17.516], [10.287, 1.09, 22.176], [0.74, 0.851, 16.05], [7.692, 9.843, 23.26], [0.661, 6.784, 17.707], [1.196, 9.843, 21.695], [7.383, 1.164, 18.645], [3.641, 7.941, 16.277], [2.451, 2.841, 23.276], [7.599, 6.133, 15.031], [10.284, 4.59, 22.178], [5.199, 9.984, 17.852], [7.692, 6.343, 23.263], [2.451, 9.842, 23.277], [9.169, 9.841, 21.879], [5.638, 6.234, 17.564], [1.334, 9.585, 15.107], [6.444, 2.841, 21.673], [1.289, 2.584, 19.493], [5.078, 8.131, 20.041], [2.414, 0.698, 19.546], [7.692, 2.839, 23.262], [3.6, 8.092, 23.692], [5.031, 4.595, 22.157], [4.091, 4.625, 18.043], [6.371, 6.677, 19.44], [1.196, 2.836, 21.694], [3.915, 2.844, 21.877], [5.453, 7.387, 15.864], [7.149, 9.867, 17.637], [3.694, 2.669, 13.812], [5.03, 8.096, 22.154], [5.032, 1.094, 22.156], [0.63, 9.84, 17.513], [1.155, 8.094, 23.653], [8.838, 4.589, 23.694], [0.432, 4.505, 19.891], [10.285, 8.092, 22.178], [5.111, 1.99, 15.761], [9.671, 9.242, 14.068], [6.854, 8.876, 15.875], [1.156, 1.094, 23.653], [8.842, 1.089, 23.695], [10.38, 1.085, 20.051], [9.17, 6.342, 21.884], [3.598, 4.594, 23.691], [5.057, 1.142, 20.073], [8.98, 6.754, 16.796], [5.711, 2.131, 12.665], [3.023, 6.012, 18.906], [0.266, 2.171, 17.629], [3.678, 8.246, 12.887], [3.574, 4.12, 16.158], [4.466, 1.723, 13.168], [0.064, 1.959, 13.087], [9.027, 4.399, 17.393], [10.398, 1.631, 14.392], [0.227, 8.785, 14.735], [9.417, 2.278, 12.355], [7.827, 10.452, 14.12], [5.786, 3.243, 17.66], [2.484, 1.666, 15.96], [8.52, 4.569, 18.654], [4.868, 6.669, 14.172], [6.103, 2.607, 16.45], [8.785, 0.37, 16.578], [3.898, 6.94, 13.264]]}, "structure_after_r2SCAN": {"cell_angstrom": [10.5, 10.5, 29.0], "elements": "Si Si Si O O Si O Si O O O O O Si O Si O Si O O O Si O O Si O O O O O Si Si Si O Si Si O Si O O O O Si O Si O O O O O Si Si O O O Si Si O O O Si O O Si O O O O O O O O Hf O O O Hf O O O O O O O O O O O Hf Hf O O O O Hf O Hf Hf Hf Hf Hf O O O O Hf O Hf O Hf Hf O O O O Hf O O Hf O Hf Hf Hf O O Hf Hf O Hf Hf O O O O Hf O O O O O O O O O La O O O O O B B O O B O La O O B O B O B", "tags": "10000010011110101010001000001111110011000001101000111111111011110110100012221221221222211111122111212121121212221121112221122111221221211122122111111111111111111111", "positions_angstrom": [[6.081, 3.47, 11.882], [4.351, 6.326, 8.887], [2.448, 8.462, 8.039], [2.838, 4.144, 6.198], [7.627, 9.33, 5.341], [5.653, 1.527, 7.788], [5.142, 0.783, 9.097], [7.677, 0.293, 6.035], [6.146, 0.677, 6.468], [3.333, 5.719, 12.748], [8.014, 6.939, 12.59], [3.925, 6.335, 10.413], [6.488, 4.543, 13.024], [7.079, 5.138, 6.141], [6.259, 9.294, 13.051], [1.261, 4.443, 6.448], [9.998, 4.04, 10.375], [0.442, 7.311, 6.389], [4.725, 9.365, 10.795], [1.574, 8.473, 6.655], [0.241, 3.421, 5.647], [9.214, 2.897, 5.963], [9.04, 4.642, 12.804], [8.537, 1.519, 5.304], [8.112, 7.9, 5.971], [5.745, 7.101, 8.729], [7.882, 7.853, 7.592], [10.353, 6.924, 7.84], [10.161, 7.155, 10.71], [0.599, 7.63, 19.83], [0.058, 7.753, 9.241], [9.506, 10.121, 10.284], [8.649, 7.522, 11.242], [2.112, 4.469, 10.579], [7.291, 6.694, 8.581], [4.309, 4.074, 6.877], [4.132, 0.27, 12.981], [7.759, 5.505, 13.363], [3.362, 9.729, 8.386], [4.557, 2.524, 7.189], [8.149, 4.062, 5.579], [8.451, 0.153, 7.453], [8.473, 1.536, 8.321], [9.728, 9.128, 9.048], [4.023, 10.35, 9.74], [7.405, 5.312, 7.732], [1.577, 8.221, 9.374], [3.285, 7.091, 7.953], [7.002, 2.208, 8.391], [9.685, 7.836, 5.536], [4.788, 9.355, 12.445], [9.012, 3.561, 11.579], [7.839, 6.76, 10.064], [4.709, 3.976, 11.172], [8.588, 9.196, 11.313], [3.865, 2.424, 15.257], [1.468, 1.227, 10.855], [8.873, 1.029, 9.807], [1.317, 1.941, 12.315], [4.376, 4.826, 8.311], [3.469, 5.052, 11.279], [7.484, 3.385, 11.024], [1.144, 2.228, 9.616], [0.944, 3.842, 9.614], [0.984, 4.418, 8.068], [2.946, 0.712, 10.569], [0.423, -0.013, 10.952], [9.368, 2.627, 7.561], [0.634, 7.248, 15.108], [7.318, 6.586, 5.406], [1.026, 5.926, 5.81], [5.529, 4.662, 5.951], [4.565, 9.474, 19.167], [4.463, 5.914, 21.618], [6.95, 0.668, 23.377], [4.463, 9.414, 21.619], [6.74, 2.245, 19.337], [6.993, 5.915, 21.42], [1.746, 5.91, 21.441], [8.671, 3.018, 18.988], [6.949, 4.166, 23.374], [4.151, 0.66, 23.438], [2.975, 8.307, 18.558], [9.39, 7.662, 23.44], [1.705, 4.161, 23.397], [6.95, 7.671, 23.37], [9.72, 2.407, 21.625], [3.491, 2.839, 18.651], [1.37, 9.45, 19.296], [1.662, 5.903, 19.297], [7.645, 1.872, 15.702], [5.958, 4.234, 19.597], [8.046, 7.784, 18.278], [6.992, 9.421, 21.416], [3.002, 5.912, 23.02], [8.712, 5.417, 18.802], [2.18, 7.872, 16.529], [9.099, 1.879, 17.202], [10.837, 0.659, 21.92], [1.023, 0.465, 15.821], [8.243, 9.412, 23.005], [1.115, 6.38, 17.424], [1.747, 9.412, 21.439], [7.88, 0.781, 18.414], [4.043, 7.615, 16.044], [3.002, 2.41, 23.02], [7.695, 5.872, 14.932], [10.834, 4.159, 21.923], [5.704, 9.563, 17.603], [8.243, 5.912, 23.007], [3.002, 9.412, 23.021], [9.719, 9.41, 21.623], [6.048, 5.905, 17.362], [1.68, 9.259, 14.84], [6.994, 2.41, 21.417], [1.76, 2.166, 19.227], [5.592, 7.729, 19.789], [2.917, 0.3, 19.286], [8.242, 2.409, 23.006], [4.15, 7.662, 23.436], [5.581, 4.164, 21.901], [4.545, 4.265, 17.85], [6.87, 6.285, 19.188], [1.747, 2.406, 21.438], [4.465, 2.413, 21.621], [5.892, 7.109, 15.657], [7.66, 9.491, 17.423], [3.861, 2.539, 13.632], [5.58, 7.665, 21.899], [5.582, 0.664, 21.9], [1.073, 9.46, 17.288], [1.706, 7.663, 23.397], [9.389, 4.159, 23.438], [0.883, 4.076, 19.64], [10.836, 7.662, 21.922], [5.318, 1.677, 15.502], [9.996, 8.952, 13.826], [7.332, 8.57, 15.649], [1.706, 0.663, 23.397], [9.392, 0.658, 23.439], [10.899, 0.653, 19.818], [9.72, 5.911, 21.628], [4.149, 4.163, 23.435], [5.575, 0.712, 19.815], [9.402, 6.391, 16.521], [5.77, 1.934, 12.376], [3.478, 5.619, 18.74], [0.624, 1.8, 17.426], [3.814, 8.091, 12.832], [3.9, 3.854, 16.002], [4.574, 1.551, 12.983], [0.136, 1.852, 13.018], [9.363, 4.007, 17.017], [10.531, 1.391, 14.286], [0.558, 8.473, 14.469], [9.45, 2.164, 12.342], [8.117, 10.213, 13.926], [6.23, 2.812, 17.389], [2.717, 1.404, 15.734], [8.955, 4.185, 18.324], [5.229, 6.555, 13.92], [6.397, 2.142, 16.17], [9.298, -0.016, 16.356], [4.124, 6.796, 13.169]]}, "run_times": ["melt and quench of 2 cells with the learned potential PET-MAD, 64 runs (164 atoms): 2,804 to 8,060 s each on 4 vCPUs (AMD EPYC, Intel Xeon).", "r²SCAN relaxation, 128 runs (164 atoms): 140 to 1,223 s each on 16 vCPUs (AMD EPYC, Intel Xeon).", "HSE06 single point, 4 runs (164 atoms): 433 to 554 s each on 16 vCPUs (AMD EPYC)."]}